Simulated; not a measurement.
{"step": "CH3N* → CH2N* + H*", "face": "ZrSi₂(021)", "about": "Part of a network of reactions for the thermal atomic layer deposition of ZrSi2 on itself. The slab was cut from the crystal at rev-vdW-DF2's lattice (a = 3.698, b = 14.789, c = 3.674 Å), and is 8.9 Å thick, with its lowest 56% of atoms held and Si outermost. In rev-vdW-DF2 it had the lowest surface energy, by only 2.8%, of 36 endings of 9 low-index faces that aren't polar, each in its smallest cell, at chemical potentials midway between those of the film's equilibria with its two neighbouring solids. In rev-vdW-DF2's tests of this slab with Cl, CO and an adatom, a finer k-mesh than the energies' moved an energy of adsorption by up to 0.02 eV (1.3%), a wider cell (where the site was the same) by 0.03 eV (2.3%), and more held layers by 0.10 eV (7.1%), where the percentages are of those energies' mean size. By rev-vdW-DF2's static energies this ending would take up more Si even at the film's Si-poor limit, so a lone fragment here binds to a face that would probably be partly covered.", "method": "Plane-wave PAW DFT in our DFT code. rev-vdW-DF2 made the structures and vibrations, from starts that learned potentials proposed, and r²SCAN+rVV10, optB88-vdW and RPBE are single points on those structures. optB88-vdW is close kin to rev-vdW-DF2, so their agreement shows little, and RPBE has no dispersion, so it binds large fragments too weakly. A star marks what is adsorbed. Each fragment is alone in its cell on a clean face, where a film that grows is crowded and rough. Energies are electronic, with no zero-point energy unless they say so. The slab is Zr18Si36, with its lowest 30 atoms held, in a cell of 0.92 nm² by 25 Å, with a dipole correction. Its k-mesh is 2×2 shifted for structures and 3×3 for energies, which are extrapolated from a Gaussian smearing of 0.2 eV. Each energy had a search for lower electronic states. rev-vdW-DF2's also tested for a magnet, and the other methods have spin only where it found one. Wavenumbers are with the slab held still, so by the reduced mass the stretch of a bond to one of its atoms is too low, by up to about half where that atom is much the lighter. Reactants and products are each at their lowest found, and apart, from runs that aren't among those timed here. Atoms count as bonded within 1.22 times the sum of their covalent radii plus 0.1 Å, and hollows of different stacking aren't told apart.", "search": "The learned potential PET-MAD began 18 scans and 40 guesses with the bonds half made, and refined the lowest, which it also tried at 24 other places. Another learned potential climbed from 32 copies of the lowest tops. DFT tried 1 of the lowest paths, and a lower one may exist. Moves between sites and conformers are taken to be faster than the step. One calculator jumped between all these structures, which is the likely cause of any warning on its trajectory's energy.", "known_errors": ["Against 15 barriers of small molecules on Ru, Rh, Ir and NiAl, derived from measurements (three are those of functionals that match molecular beams, one of them RPBE), the mean absolute error was 0.41 eV (46% of the mean size) in rev-vdW-DF2, 0.50 (55%) in r²SCAN+rVV10, 0.35 (39%) in optB88-vdW and 0.16 (18%) in RPBE. On average rev-vdW-DF2 put the 7 from the gas 0.56 eV (77%) too low, the 5 splittings on the surface 0.29 eV (31%) too low and the 3 recombinations 0.28 eV (22%) too high. In rev-vdW-DF2, 29 differences between them of over 0.2 eV (0.87 on average) were 58% off, and 86% had the right sign. So rev-vdW-DF2 missed our pass mark (0.2 eV and 25%, with differences under 50% off and 85% right in sign). RPBE met it. Trends between faces are barely tested. No measured case had a halogen, a precursor or a large ligand, or was on Mo or a silicide.", "A random 162 steps were searched again on PET-MAD alone, about three times as hard and from another seed. In rev-vdW-DF2 its top was over 0.1 eV lower (about 14% of a typical barrier) in 24, and that much higher in 11. Only 10 of the lower ones were converged saddles that lead to the products, and those were at most 0.5 eV lower.", "As a test of the program alone, VASP made r²SCAN+rVV10 single points on the same structures for 1099 steps of smaller fragments without spin. Its barriers differed from our DFT code's by a mean 0.004 eV (0.6% of their mean size), and by at most 0.03."], "outcome": "The top is a saddle that was converged on DFT's forces, with a negative curvature along its mode. DFT relaxations from its two sides gave the structures before and after it. Those could stop at 0.05 eV/Å, so either may be a shelf and no true minimum.", "top_above_the_reactants_eV": {"rev-vdW-DF2": 0.86, "r²SCAN+rVV10": 0.91, "optB88-vdW": 0.93, "RPBE": 1.01, "range": "0.15 eV, 16% of their mean size (0.07 eV without RPBE)"}, "reaction_energy_eV": {"rev-vdW-DF2": 0.21, "r²SCAN+rVV10": 0.21, "optB88-vdW": 0.27, "RPBE": 0.37, "range": "0.16 eV, 60% of their mean size (0.06 eV without RPBE)", "signs": "agree"}, "rates": {"about": "By transition-state theory, at kT/h over the highest in free energy of the top and the two sides, with no tunnelling, diffusion or count of equivalent paths. Where two fragments meet, a constant is per site, and is to be multiplied by both coverages. The adsorbate's atoms vibrate harmonically on a rigid slab, with imaginary modes and those under 50 cm⁻¹ raised to that, which understates the entropy of what is loosely bound.", "°C": [200, 300, 400], "forward": {"rev-vdW-DF2_zero_point_change_to_the_top_eV": -0.17, "rev-vdW-DF2_prefactor_over_the_top_at_300_°C_per_s": "2.4e+12", "log10_rate_constant_per_s": {"rev-vdW-DF2": [5.0, 6.3, 7.2], "r²SCAN+rVV10": [4.4, 5.9, 6.9], "optB88-vdW": [4.2, 5.7, 6.7], "RPBE": [3.4, 5.0, 6.1], "range": [1.6, 1.3, 1.1], "range_without_RPBE": [0.8, 0.6, 0.5]}}, "backward": {"rev-vdW-DF2_zero_point_change_to_the_top_eV": -0.03, "rev-vdW-DF2_prefactor_over_the_top_at_300_°C_per_s": "6.6e+12", "log10_rate_constant_per_s": {"rev-vdW-DF2": [6.2, 7.4, 8.2], "r²SCAN+rVV10": [5.6, 6.9, 7.8], "optB88-vdW": [6.1, 7.3, 8.1], "RPBE": [6.4, 7.5, 8.3], "range": [0.8, 0.6, 0.5], "range_without_RPBE": [0.6, 0.5, 0.4]}}}, "in_rev-vdW-DF2": {"apart": {"CH3N*": "N to 1 Si and 2 Zr", "CH2N*": "C to 1 Zr; N to 1 Si and 2 Zr", "H*": "H to 1 Si and 1 Zr"}, "along_the_path": {"before": {"eV_against_the_top_on_the_structures_mesh": -0.92, "parting_C1–H3_Å": 1.1, "bonded": "N to 1 Si and 2 Zr"}, "top": {"eV_against_the_top_on_the_structures_mesh": 0.0, "parting_C1–H3_Å": 1.63, "bonded": "C to 1 Zr; H to 1 Si and 1 Zr; N to 1 Si and 2 Zr"}, "after": {"eV_against_the_top_on_the_structures_mesh": -0.15, "parting_C1–H3_Å": 2.31, "bonded": "C to 1 Zr; H to 1 Si and 1 Zr; N to 1 Si and 2 Zr"}}, "at_the_top": {"bonds_to_the_slab_Å": {"C1–Zr(s)": [2.6], "H3–Si(s)": [1.78], "H3–Zr(s)": [2.1], "N5–Si(s)": [1.79], "N5–Zr(s)": [2.27, 2.35]}, "own_bonds_Å": {"C1–H2": 1.1, "C1–H4": 1.1, "C1–N5": 1.37}, "bader_charge_e": -1.51, "bader_charges_e": {"C1": 0.32, "H2": 0.06, "H3": -0.3, "H4": 0.05, "N5": -1.64}, "work_function_eV": {"clean": 4.95, "with_it": 4.46}, "d_band_centre_of_the_bonded_atoms_when_clean_eV": 1.31, "largest_move_of_a_slab_atom_Å": 0.32, "wavenumbers_cm-1": "914i 186 300 336 396 497 588 897 1007 1124 1213 1285 1429 2956 3046", "structure_Å": "C1 0.00 0.00 1.33; H2 1.01 -0.15 1.74; H3 0.33 -1.39 0.55; H4 -0.83 -0.22 2.01; N5 -0.14 1.03 0.43; Zr(s) -0.85 -0.67 -1.03; Si(s) 1.41 -2.31 -0.54; Zr(s) 1.13 2.24 -1.03; Si(s) -1.64 1.95 0.11"}}, "run_times": ["a search for a fragment's poses with the learned potential PET-MAD (59 atoms): 139 s on 16 vCPUs (AMD EPYC).", "a search for a step's saddles with the learned potential PET-MAD (59 atoms): 661 s on 16 vCPUs (Intel Xeon).", "rev-vdW-DF2 search for a saddle and its ends in our DFT code, with the learned potential PET-MAD choosing the steps (59 atoms): 328 s on 16 vCPUs (Intel Xeon).", "rev-vdW-DF2 relaxation of a slab in our DFT code (54 atoms): 18 s on 16 vCPUs (AMD EPYC).", "rev-vdW-DF2 single point on a slab in our DFT code, with a search for lower electronic states, 3 runs (54 to 59 atoms): 11 to 157 s each on 16 vCPUs (AMD EPYC, Intel Xeon).", "r²SCAN+rVV10 single point on a slab in our DFT code, with a search for lower electronic states, 2 runs (54 to 59 atoms): 79 to 105 s each on 16 vCPUs (Intel Xeon).", "optB88-vdW single point on a slab in our DFT code, with a search for lower electronic states, 2 runs (54 to 59 atoms): 31 to 50 s each on 16 vCPUs (Intel Xeon).", "RPBE single point on a slab in our DFT code, with a search for lower electronic states, 2 runs (54 to 59 atoms): 16 to 56 s each on 16 vCPUs (AMD EPYC, Intel Xeon).", "searches for saddles and their ends with a learned potential, and not DFT (59 atoms): 12 s on one shared H100.", "rev-vdW-DF2 force constants of an adsorbate by finite differences in our DFT code (59 atoms): 273 s on 16 vCPUs (Intel Xeon)."]}